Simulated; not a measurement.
{"material": "Al0.75Sc0.25N with Ca on 2.08% of the cation sites and Zr on 2.08% of the cation sites, stress-free", "series": ["Al0.75Sc0.25N with 1 X on cation sites and 1 Zr on cation sites, in a cell of 48 formula units, stress-free: the element X changes", "Al0.75Sc0.25N with 1 Ca on cation sites and 1 X on cation sites, in a cell of 48 formula units, stress-free: the element X changes", "Al0.75Sc0.25N with n Ca on cation sites and n Zr on cation sites, in a cell of 48 formula units, stress-free: the number n changes"], "method": "Plane-wave PAW DFT in our DFT code, with static nuclei, in a neutral periodic cell of 48 formula units, Al34Sc12ZrCaN48. Structures were searched with the learned potential PET-MAD, which also proposed the steps, and relaxed on r²SCAN+rVV10's forces at the k-point (¼, ¼, ¼). Values in r²SCAN, PBEsol and LDA are each relaxed again in that functional, on its own lattice, and HSE06's are single points on the r²SCAN+rVV10 structures. Energies, gaps and charges are taken on four k-points that include Γ, after a search for lower electronic states, which also tries spin in the main method, and in the others if the gap is narrow. A gap is between the last filled and the first empty level there, a defect's included. The smooth cutoff is centred at 570 eV, or 510 eV in HSE06. The cell's size and c/a are free, and it keeps its hexagonal or cubic shape. The cations are in one fixed quasi-random arrangement. Coordinations are Hoppe's effective ones, with their weighted bond lengths. The layered structure is the wurtzite's own cell, relaxed with each column's mean buckling held at zero, so it needn't be a minimum. Rock salt and zinc blende have a quasi-random arrangement of their own. Two cells' levels are lined up by the mean electrostatic potential at their N atoms. There is no vibrational, surface or interface energy.", "known_errors": ["The checks against measurements give mean differences, for r²SCAN+rVV10 unless another method is named. Our marks were set beforehand. A value's is in brackets, and changes between compositions or stresses have to be within 50% of their size, with 80% going the right way.", "The lattice constant a, against AlScN and GaScN films: 0.8% off on 13 values (mark 1%); the changes are 31% off; 9 of 9 go the right way. This met our marks.", "The ratio c/a, against AlScN, AlBN, GaScN and ZnMgO films: 0.9% off on 20 values (mark 1.5%); the changes are 33% off; 12 of 12 go the right way. This met our marks.", "The HSE06 gap, against AlScN, AlBN, AlYN and ZnMgO films: 12% off on 13 values (mark 10%); the changes are 39% off; 7 of 8 go the right way. This missed our marks.", "The dopant's share past which rock salt is lower than wurtzite, against where it first appears in films: 33% off on 4 values (mark 25%). This missed our marks. It's 49% against 35 to 40% in AlScN, 37% against 58% in ZnMgO, and 19% against 30% in AlCrN.", "Other dopants weren't checked, nor the effects of vacancies or strain.", "VASP's r²SCAN+rVV10 differs by 1% on 7 energies (of 339 meV per formula unit on average).", "In undoped crystals, on 33 energies (of 350 meV per formula unit on average), the differences from the RPA are 3% for r²SCAN+rVV10, 5% for r²SCAN, 9% for PBEsol, 6% for LDA and 4% for HSE06.", "A doped cell's stress-free phases are searched twice, the second time harder. So a lower form may remain.", "Another quasi-random arrangement of the dopants changed 36 energies between phases by 5% on average, and 27 meV per formula unit at most."], "energy_over_the_wurtzite_phase_meV_per_formula_unit": {"layered hexagonal (held flat)": {"r²SCAN+rVV10": 113.8, "r²SCAN": 124.3, "PBEsol": 74.9, "LDA": 66.8, "HSE06": 110.8, "methods_agree_on_the_sign": "yes"}, "rock salt": {"r²SCAN+rVV10": 166.4, "r²SCAN": 211.5, "PBEsol": 83.2, "LDA": 62.6, "HSE06": 170.8, "methods_agree_on_the_sign": "yes"}, "zinc blende": {"r²SCAN+rVV10": 116.5, "r²SCAN": 115.4, "PBEsol": 108.6, "LDA": 112.4, "HSE06": 120.0, "methods_agree_on_the_sign": "yes"}}, "lowest_of_these": {"r²SCAN+rVV10": "wurtzite", "r²SCAN": "wurtzite", "PBEsol": "wurtzite", "LDA": "wurtzite", "HSE06": "wurtzite"}, "changes": {"from": "AlN with Sc on 25% of the cation sites, stress-free", "the layered hexagonal (held flat) phase's energy over the wurtzite phase's, in meV per formula unit": {"r²SCAN+rVV10": 2.2, "r²SCAN": 2.0, "PBEsol": 0.1, "LDA": 0.4, "HSE06": 1.1, "methods_agree_on_the_sign": "too close to tell"}, "the rock salt phase's energy over the wurtzite phase's, in meV per formula unit": {"r²SCAN+rVV10": 8.7, "r²SCAN": 9.1, "PBEsol": 8.7, "LDA": 9.2, "HSE06": 10.5, "methods_agree_on_the_sign": "yes"}, "the zinc blende phase's energy over the wurtzite phase's, in meV per formula unit": {"r²SCAN+rVV10": 16.7, "r²SCAN": 16.5, "PBEsol": 15.2, "LDA": 15.9, "HSE06": 16.3, "methods_agree_on_the_sign": "yes"}, "the wurtzite phase's gap, in eV": {"r²SCAN+rVV10": -0.18, "r²SCAN": -0.21, "PBEsol": -0.13, "LDA": -0.13, "HSE06": -0.14, "methods_agree_on_the_sign": "yes"}, "the wurtzite phase's last filled and first empty levels, in eV": {"HSE06": [0.19, 0.05]}}, "phases": {"wurtzite": {"search": "PET-MAD relaxed 51 starts, of which 51 kept this phase, and r²SCAN+rVV10 refined 2.", "r²SCAN+rVV10": {"a_A": 3.244, "c_A": 5.022, "c_over_a": 1.548, "mean_u": 0.3918, "least_and_most_buckling_of_a_column_A": [0.33, 0.64], "volume_per_cation_site_A3": 22.88, "by_element": {"Al": {"coordination": 4.0, "bond_A": 1.904, "bader_charge_e": 2.49}, "Sc": {"coordination": 4.0, "bond_A": 2.077, "bader_charge_e": 1.88}, "Ca": {"coordination": 4.0, "bond_A": 2.236, "bader_charge_e": 1.42}, "Zr": {"coordination": 4.0, "bond_A": 2.075, "bader_charge_e": 2.32}, "N": {"coordination": 3.8, "bond_A": 1.937, "bader_charge_e": -2.31}}}, "r²SCAN": {"a_A": 3.247, "c_A": 5.035}, "PBEsol": {"a_A": 3.25, "c_A": 5.01}, "LDA": {"a_A": 3.226, "c_A": 4.96}, "gap_eV": {"r²SCAN+rVV10": 3.75, "r²SCAN": 3.76, "PBEsol": 3.3, "LDA": 3.27, "HSE06": 4.67}}, "layered hexagonal (held flat)": {"r²SCAN+rVV10": {"a_A": 3.417, "c_A": 4.287, "c_over_a": 1.255, "mean_u": 0.5, "least_and_most_buckling_of_a_column_A": [0.0, 0.0], "volume_per_cation_site_A3": 21.68, "by_element": {"Al": {"coordination": 4.5, "bond_A": 1.972, "bader_charge_e": 2.51}, "Sc": {"coordination": 4.9, "bond_A": 2.107, "bader_charge_e": 1.88}, "Ca": {"coordination": 4.9, "bond_A": 2.221, "bader_charge_e": 1.38}, "Zr": {"coordination": 4.9, "bond_A": 2.095, "bader_charge_e": 2.34}, "N": {"coordination": 4.5, "bond_A": 2.005, "bader_charge_e": -2.33}}}, "r²SCAN": {"a_A": 3.422, "c_A": 4.294}, "PBEsol": {"a_A": 3.423, "c_A": 4.277}, "LDA": {"a_A": 3.397, "c_A": 4.237}, "gap_eV": {"r²SCAN+rVV10": 2.2, "r²SCAN": 2.22, "PBEsol": 1.79, "LDA": 1.74, "HSE06": 3.04}, "last_filled_and_first_empty_levels'_shifts_from_the_wurtzite_phase_eV": {"HSE06": [1.15, -0.48]}}, "rock salt": {"search": "PET-MAD relaxed 51 starts, of which 51 kept this phase, and r²SCAN+rVV10 refined 2.", "r²SCAN+rVV10": {"a_A": 4.204, "volume_per_cation_site_A3": 18.58, "by_element": {"Al": {"coordination": 5.8, "bond_A": 2.066, "bader_charge_e": 2.52}, "Sc": {"coordination": 5.9, "bond_A": 2.161, "bader_charge_e": 1.89}, "Ca": {"coordination": 5.9, "bond_A": 2.231, "bader_charge_e": 1.36}, "Zr": {"coordination": 5.9, "bond_A": 2.146, "bader_charge_e": 2.39}, "N": {"coordination": 5.8, "bond_A": 2.09, "bader_charge_e": -2.34}}}, "r²SCAN": {"a_A": 4.21}, "PBEsol": {"a_A": 4.204}, "LDA": {"a_A": 4.17}, "gap_eV": {"r²SCAN+rVV10": 1.75, "r²SCAN": 1.77, "PBEsol": 1.28, "LDA": 1.21, "HSE06": 2.56}, "last_filled_and_first_empty_levels'_shifts_from_the_wurtzite_phase_eV": {"HSE06": [1.08, -1.03]}}, "zinc blende": {"search": "PET-MAD relaxed 51 starts, of which 51 kept this phase, and r²SCAN+rVV10 refined 2.", "r²SCAN+rVV10": {"a_A": 4.521, "volume_per_cation_site_A3": 23.1, "by_element": {"Al": {"coordination": 4.0, "bond_A": 1.91, "bader_charge_e": 2.48}, "Sc": {"coordination": 4.0, "bond_A": 2.068, "bader_charge_e": 1.86}, "Ca": {"coordination": 4.0, "bond_A": 2.229, "bader_charge_e": 1.41}, "Zr": {"coordination": 4.0, "bond_A": 2.061, "bader_charge_e": 2.27}, "N": {"coordination": 3.8, "bond_A": 1.942, "bader_charge_e": -2.3}}}, "r²SCAN": {"a_A": 4.527}, "PBEsol": {"a_A": 4.524}, "LDA": {"a_A": 4.487}, "gap_eV": {"r²SCAN+rVV10": 2.68, "r²SCAN": 2.71, "PBEsol": 2.25, "LDA": 2.25, "HSE06": 3.45}, "last_filled_and_first_empty_levels'_shifts_from_the_wurtzite_phase_eV": {"HSE06": [0.28, -0.94]}}}, "r²SCAN+rVV10_structure_of_the_wurtzite_phase": {"cell_A": [[9.731, 0.0, 0.0], [0.0, 11.236, 0.0], [0.0, 0.0, 10.044]], "fractional_positions": {"Al": "0.9986 0.0039 0.0017; 0.1626 0.2503 0.0029; 0.0006 0.1624 0.2506; 0.1617 0.4052 0.2482; 0.9944 0.9997 0.5010; 0.1532 0.2534 0.5017; 0.9978 0.1616 0.7535; 0.1636 0.4139 0.7554; 0.0001 0.4942 0.9995; 0.1605 0.9234 0.2559; 0.0002 0.5013 0.5071; 0.1570 0.7541 0.5137; 0.9930 0.6691 0.7498; 0.1612 0.9231 0.7480; 0.3324 0.1744 0.2639; 0.5028 0.4114 0.2553; 0.5102 0.2501 0.4999; 0.3324 0.4958 0.0088; 0.5016 0.7489 0.9971; 0.5070 0.9227 0.2579; 0.5098 0.7527 0.5054; 0.5024 0.9143 0.7464; 0.8357 0.2447 0.0044; 0.6670 0.1623 0.2581; 0.6734 0.9968 0.5040; 0.8347 0.2411 0.5012; 0.6725 0.1572 0.7485; 0.6642 0.5033 0.0021; 0.8342 0.7519 0.9968; 0.8332 0.9234 0.2537; 0.6713 0.5055 0.5018; 0.8344 0.7512 0.5086; 0.6720 0.6765 0.7556; 0.8397 0.9167 0.7487", "Sc": "0.1619 0.7548 0.9809; 0.3302 0.0004 0.0091; 0.5037 0.2520 0.0019; 0.3329 0.9962 0.4818; 0.3289 0.1661 0.7343; 0.4994 0.4182 0.7435; 0.3342 0.6764 0.2423; 0.3274 0.4965 0.4822; 0.3354 0.6665 0.7399; 0.6729 0.9927 0.9956; 0.8331 0.4082 0.2518; 0.6667 0.6746 0.2418", "Ca": "0.0030 0.6696 0.2470", "Zr": "0.8348 0.4115 0.7410", "N": "0.9993 0.0030 0.1931; 0.1665 0.2427 0.1948; 0.9978 0.1629 0.4408; 0.1444 0.4102 0.4365; 0.9992 0.0029 0.6897; 0.1436 0.2565 0.6904; 0.9986 0.1690 0.9444; 0.1673 0.4146 0.9449; 0.0076 0.4785 0.1817; 0.1806 0.7770 0.1795; 0.9981 0.6649 0.4741; 0.1462 0.9105 0.4438; 0.0099 0.5051 0.6990; 0.1524 0.7589 0.7084; 0.9834 0.6543 0.9418; 0.1556 0.9335 0.9332; 0.3345 0.0080 0.2299; 0.5019 0.2466 0.2119; 0.3304 0.1863 0.4575; 0.5188 0.4134 0.4474; 0.3334 0.9858 0.6916; 0.5187 0.2423 0.6897; 0.3235 0.1742 0.9425; 0.4997 0.4280 0.9490; 0.3316 0.4841 0.2058; 0.5002 0.7708 0.1838; 0.3320 0.6842 0.4625; 0.5196 0.9109 0.4448; 0.3177 0.4894 0.6867; 0.5164 0.7550 0.6925; 0.3442 0.6565 0.9535; 0.4967 0.9060 0.9335; 0.6665 0.0044 0.2036; 0.8320 0.2323 0.1930; 0.6704 0.1619 0.4475; 0.8341 0.4131 0.4708; 0.6706 0.9953 0.6968; 0.8345 0.2317 0.6891; 0.6802 0.1684 0.9354; 0.8294 0.4117 0.9513; 0.6559 0.4945 0.1889; 0.8237 0.7741 0.1793; 0.6716 0.6674 0.4510; 0.8346 0.9156 0.4462; 0.6710 0.5176 0.6919; 0.8330 0.7543 0.6982; 0.6684 0.6677 0.9472; 0.8514 0.9114 0.9348"}}, "run_times": ["one phase's search with PET-MAD, and its r²SCAN+rVV10 relaxations in our DFT code, 6 runs (96 atoms): 104 to 402 s each on 8 vCPUs (AMD EPYC, Intel Xeon).", "one route's r²SCAN+rVV10 relaxations and elastic bands in our DFT code, with starts and steps from PET-MAD (96 atoms): 1,406 s on 8 vCPUs (Intel Xeon).", "r²SCAN+rVV10 single points in our DFT code, with a search for lower electronic states and Bader charges (96 atoms): 796 s on 8 vCPUs (Intel Xeon).", "the phases, bands and saddle relaxed again in r²SCAN, in our DFT code, with steps from PET-MAD (96 atoms): 649 s on 8 vCPUs (Intel Xeon).", "r²SCAN single points in our DFT code, with a search for lower electronic states (96 atoms): 777 s on 8 vCPUs (Intel Xeon).", "the phases, bands and saddle relaxed again in PBEsol, in our DFT code, with steps from PET-MAD (96 atoms): 314 s on 8 vCPUs (AMD EPYC).", "PBEsol single points in our DFT code, with a search for lower electronic states (96 atoms): 223 s on 8 vCPUs (Intel Xeon).", "the phases, bands and saddle relaxed again in LDA, in our DFT code, with steps from PET-MAD (96 atoms): 466 s on 8 vCPUs (Intel Xeon).", "LDA single points in our DFT code, with a search for lower electronic states (96 atoms): 53 s on 8 vCPUs (AMD EPYC).", "HSE06 single points in our DFT code, with a search for lower electronic states (96 atoms): 38 s on one H100."]}